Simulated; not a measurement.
{"formula": "Li6ReO6", "space_group": "P-1", "property": "electric field gradients and quadrupole couplings", "method": {"name": "r²SCAN", "program": "dft", "known_error": "In our tests on 74 crystals, none a known magnet or with a U, 83 quadrupole couplings lay typically 10% from the measured ones, but small ones can be far off, and in four salts with nearly degenerate d orbitals Fe's Mössbauer splittings were mostly 1.6 to 3 times too large."}, "notes": ["The gradients are for atoms at rest. Vzz is the tensor's principal value of largest size. A coupling is the size of eQVzz/h, for the isotope's tabulated quadrupole moment Q (Stone, IAEA, INDC(NDS)-0833, 2021). A site's number counts its element's sites in the structure's order. The gradients are calculated with harder PAW data than usual, which can change the gradients at elements other than Re by about a tenth.", "Spin–orbit coupling is left out, which can move the gradients at and beside Re. In our tests it moved some heavy elements' by next to nothing, and Bi's in Bi₂Se₃ by over half.", "The gradients are those of the magnetic state, whose order, uneven filling of the orbitals or slight distortion can give a site a gradient or an asymmetry that the structure's symmetry forbids. Where it makes a site's atoms differ, the largest is given. An NQR line leaves out the hyperfine field of that order, which would split it.", "The remaining notes are on the crystal's structure and ground state.", "The magnetic orders were compared without spin–orbit coupling, which is strong on Re, and can change which is lowest.", "r²SCAN can choose the wrong magnetic order, or give one to a crystal that really has none."], "caution": "Some of these results are doubtful; see the notes after them.", "structure": {"cell": {"a": 5.01, "b": 5.06, "c": 5.105, "alpha": 100.94, "beta": 98.07, "gamma": 103.24}, "sites": [["Li", "2i", 0.0936, 0.2905, 0.5797], ["Li", "2i", 0.2785, 0.5926, 0.0932], ["Li", "2i", 0.3952, 0.9085, 0.6862], ["Re", "1a", 0, 0, 0], ["O", "2i", 0.0657, 0.6674, 0.7809], ["O", "2i", 0.2219, 0.9506, 0.3271], ["O", "2i", 0.3184, 0.2193, 0.921]], "relaxed_in": "r²SCAN", "starting_structure": "a calculated one, made by putting other elements into a structure from the Materials Project or the Crystallography Open Database and relaxing it with the learned potential PET-OMat"}, "values": {"sites": {"Li1": {"Vzz_1e21_V_per_m2": 0.105, "asymmetry": 0.52, "isotope": "7Li", "quadrupole_coupling_size_MHz": 0.102, "highest_NQR_line_MHz": 0.053}, "Li2": {"Vzz_1e21_V_per_m2": -0.071, "asymmetry": 0.9, "isotope": "7Li", "quadrupole_coupling_size_MHz": 0.068, "highest_NQR_line_MHz": 0.038}, "Li3": {"Vzz_1e21_V_per_m2": -0.174, "asymmetry": 0.49, "isotope": "7Li", "quadrupole_coupling_size_MHz": 0.168, "highest_NQR_line_MHz": 0.087}, "Re": {"Vzz_1e21_V_per_m2": 8.45, "asymmetry": 0.26, "Vzz_axis": "towards a neighbouring O", "isotope": "187Re", "quadrupole_coupling_size_MHz": 396, "highest_NQR_line_MHz": 117}, "O1": {"Vzz_1e21_V_per_m2": -4.39, "asymmetry": 0.75, "isotope": "17O", "quadrupole_coupling_size_MHz": 2.71, "highest_NQR_line_MHz": 0.749}, "O2": {"Vzz_1e21_V_per_m2": 4.08, "asymmetry": 0.36, "isotope": "17O", "quadrupole_coupling_size_MHz": 2.53, "highest_NQR_line_MHz": 0.739}, "O3": {"Vzz_1e21_V_per_m2": -0.43, "asymmetry": 0.98, "isotope": "17O", "quadrupole_coupling_size_MHz": 0.265, "highest_NQR_line_MHz": 0.07}}}, "ground_state": {"method": "r²SCAN", "program": "dft", "energy_above_hull_meV_per_atom": 21, "magnetic_order": "ferromagnetic", "kind_of_order_is_decided_in_this_method": false}, "notes_on_the_results": {"notes": ["By Löwdin's projections, Re's d orbitals hold 4.68 electrons, and dxy + dx²−y² − (dxz + dyz)/2 − dz² is +0.47, with z along the axis of Vzz. These counts move charge from anions to cations, so they compare only between sites with like neighbours, and to about 0.03 electron. A positive imbalance makes Vzz more positive, but uneven p orbitals, which aren't counted, often outweigh it.", "Where the asymmetry is near 1, Vzz's sign and axis say little.", "The remaining notes are on the crystal's structure and ground state.", "The crystal's relaxation began in space group R-3 with 13 atoms in the primitive cell, and didn't keep that symmetry.", "The magnetic order is undecided, since the lowest states are too close to rank with confidence.", "The gap depends on the order: in r²SCAN and on the same k-points, another state, with opposed spins and no net moment, has a gap that is 0.14 eV wider.", "Without a U, the gap in r²SCAN of a compound with moments on an open d shell can be several times too narrow."]}, "run_times": {"this_property": ["r²SCAN single point with electric field gradients (13 atoms, 336 k-points, spin-polarised, 800 eV cutoff): 71 s on 16 vCPUs (Intel Xeon).", "r²SCAN single point (13 atoms, 336 k-points, spin-polarised): 42 s on 16 vCPUs (Intel Xeon).", "Together these used 30 vCPU-minutes."]}}